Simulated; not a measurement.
{"formula": "W2C", "space_group": "P-31m", "property": "dilute substitutional solute", "of": {"solute": "Ga"}, "method": {"name": "r²SCAN supercell, relaxed in a fixed cell and corrected for its strain", "program": "dft", "known_error": "In pure non-magnetic metals, plain r²SCAN missed 22 measured heats of solution by 0.13 eV on average and up to 0.5, 32 changes of volume by 0.6 Å³ and up to 3.8, with transition metals' the worst, and 18 bindings with a vacancy by 0.07 eV and up to 0.2, and all three heats at saturation were 0.3 to 0.7 eV too high; no compound was checked."}, "notes": ["One atom of Ga took the place of one of W or C in a supercell of 72 atoms that repeats every 9.5 Å, and the atoms were relaxed in the fixed cell. Each of three unlike sites was calculated.", "An element's sites are numbered in the order in which the structure lists them.", "The values leave out spin–orbit coupling."], "caution": "Some of these results are doubtful; see the notes after them.", "values": {"replaces": "W", "heat_of_solution_from_its_element_eV": 1.63, "chemical_potential_of_the_replaced_atom_for_that_heat_from_its_element_eV": 0.0, "heat_of_solution_at_saturation_eV": 1.74, "change_of_volume_Å3_per_solute_atom": 0.1}, "structure": {"cell": {"a": 5.226, "c": 4.744}, "sites": [["W", "6k", 0.3321, 0, 0.2476], ["C", "1a", 0, 0, 0], ["C", "2d", "1/3", "2/3", 0.5]], "relaxed_in": "r²SCAN", "starting_structure": "a calculated one from the Open Quantum Materials Database"}, "ground_state": {"method": "r²SCAN", "program": "dft", "energy_above_hull_meV_per_atom": 127, "magnetic_order": "none"}, "notes_on_the_results": {"notes": ["Its heat of solution on W is 1.63 eV, counted from α-Ga (space group Cmce). By these energies the host lies above a mixture of other phases, and so can't grow in equilibrium. The conditions that those would set stand in for its growth, with a chemical potential, counted from the element at 0 K, of 0.00 eV for W. The heat would be 4.13 eV on C1 and 4.59 eV on C2. At saturation the heat on W is 1.74 eV, with chemical potentials, counted from the elements at 0 K, of −0.11 eV for Ga and 0.00 eV for W, in equilibrium with elemental W and solid WGa₄ (structure by analogy). That heat depends on how stable solid WGa₄ really is, for which only a predicted structure was used. The higher the heat at saturation, the less dissolves. The host lies 127 meV per atom above its competing phases of other formulas, and is taken as level with them for the chemical potentials, which is a convention: setting them by the host and some of those phases could move a heat by many times that much.", "With the Ga on W, relaxing moves the nearest atoms: 3 C by 0.01 Å inwards on average. The Ga ends 0.34 Å off the site, and as nearest neighbours has 3 C at 2.17 Å. By the cell's stress and the host's bulk modulus, each atom of Ga would hardly change the crystal's volume, by 0.1 Å³. This state has no moments, and no run started with one on the solute.", "On C1 the Ga would change the volume by +11.0 Å³, ends 1.39 Å off the site, and has 3 W at 2.34 Å. On C2 it would change the volume by +14.0 Å³, and has 6 W at 2.36 Å.", "No site between the atoms was calculated. Each cell was relaxed again after the Ga had been pushed 0.3 Å off its place, so that no symmetry could hold it. That lowered the cell's energy by 1.27 eV for the lone Ga on C1, and the results above are for that form. A lower form may still have been missed. Zero-point motion and the entropy of vibrations are left out.", "The remaining notes are on the crystal's structure and ground state.", "Another structure of this formula, one from the Materials Project in space group Pbcn, lies 16 meV per atom below the crystal."]}, "run_times": {"this_property": ["Choice of a supercell: 2 s on 16 vCPUs (AMD EPYC).", "r²SCAN single point, 2 runs: 30 s (9 atoms, 1,536 k-points) and 97 s (72 atoms, 3×3×3 k-mesh, spin-polarised) on 4 vCPUs.", "r²SCAN single point, 3 runs: from 3 s (9 atoms, 1,536 k-points) to 5 s (72 atoms, 3×3×3 k-mesh, spin-polarised) on one H100 GPU, summing to 12 s.", "r²SCAN single point, 6 runs: from 7 s (9 atoms, 1,536 k-points) to 6.8 min (72 atoms, 192 k-points) on 16 vCPUs (AMD EPYC), summing to 19 min.", "r²SCAN relaxation in a fixed cell, 7 runs (72 atoms, 3×3×3 k-mesh): from 31 s (5 steps) to 3.7 min (10 steps) on 16 vCPUs, summing to 14 min.", "r²SCAN relaxation in a fixed cell (72 atoms, 3×3×3 k-mesh, 5 steps): 5 s on one H100 GPU.", "r²SCAN relaxation in a fixed cell, 2 runs (72 atoms, 3×3×3 k-mesh): 1.8 min (8 steps) and 6.0 min (7 steps) on 4 vCPUs.", "Together these used 9.5 vCPU-hours and 17 s of an H100.", "Its runs, timed or not, include those on the perfect crystal, but not any shared ones behind its elements' energies and its competing phases."]}}